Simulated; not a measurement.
{"property": "capture of carriers at a defect's level", "host": "germanium", "formula": "Ge", "space_group": "Fd-3m", "defect": "In on a site of Ge next to a vacancy of Ge", "symbol": "In_Ge–v_Ge", "level": "(-2/-3)", "series": ["Capture at the levels of In_Ge–v_Ge in germanium", "Capture at the (-2/-3) level of In_Ge in germanium, alone and with a neighbouring defect", "Capture at the (-2/-3) level of v_Ge in germanium, alone and with a neighbouring defect"], "method": "Every value is calculated by DFT, and not measured, in our plane-wave PAW DFT code. Each is under its method's name: the screened hybrid HSE06; DD-r²SCAN, which is r²SCAN with a share of 1/ε∞ = 0.065 of unscreened exact exchange; the middle-range hybrid HISS; or plain r²SCAN, whose gap is too narrow. The cell has 216 sites, on the measured lattice (at 298 K, doi:10.1107/S0021889875010965), with a shifted 2×2×2 k-mesh and smooth cutoffs centred on 360 eV (HSE06 and HISS) and 390 eV (DD-r²SCAN and r²SCAN). The defect's runs and the band edges take large frozen cores for Ge. Each charge's start came from a search of many sites, shapes and spins in r²SCAN and HSE06, on an earlier build. HSE06 relaxed those starts. To find two states that a downhill path joins, one charge's structure is then given the other charge and relaxed. Each method relaxed both states at those spins, and followed each along the line through the minima, with closed shells kept unpolarised. Lower electronic states were searched for at both minima's structures, and not at the other points. The points take a looser SCF tolerance than the default, which moved a test's energy by under 0.2 meV. Where the carrier leaves its orbital on the defect, the difference of the two curves is extended as a straight line. Levels have Kumagai and Oba's correction (Phys. Rev. B 89, 195205), and count from that method's own band edges. Cross-sections follow Alkauskas, Yan and Van de Walle (Phys. Rev. B 90, 075202), on each method's anharmonic curves. All take HSE06's electron–phonon coupling with the bands within 26 meV of the edge, uncorrected for the cell's charge, and a point charge's Sommerfeld factor at HSE06's harmonic mean mass. That analysis is by our own code. There is no spin–orbit coupling, dispersion term, vibrational entropy or narrowing of the gap by vibrations.", "lab_check": {"result": "This kind missed most of the marks that were set before it was compared with measurements. Only its levels passed. The figures are HSE06's, mostly for Si, Ge and GaN, and no gate oxide or silicon nitride was checked.", "levels": "Passed in HSE06 and DD-r²SCAN, and missed in the other two. 55 of 57 were found, and missed by 0.13 eV on average (10% of the gap), and by up to 0.67. DD-r²SCAN's missed by 0.13, HISS's by 0.18 and r²SCAN's by 0.28. Differences within a host missed by 0.14 eV, which is 90% of their mean size, though those over 0.2 eV had the right sign in 93% of pairs. The only three in oxides (Ga₂O₃ and ZnO) were all about 0.4 eV too shallow (34 to 71% of their depth). HSE06's gaps of GaN and AlN are 8% too narrow, and the other hybrids' 5 to 16% too wide. Oxides' gaps may be further off.", "relaxation_energies": "Missed. 20 were too large by 0.17 eV on average (53% of the measured mean), as an offset and not a factor, and the other hybrids' were larger still. In GaN about 0.07 eV of that comes from how the measured ones are defined. Changes within a host were good to 28%, and those over 0.1 eV had the right sign in 96% of pairs. Ten phonon energies were 37% too low, largely as they leave out the ions beyond the cell.", "light": "Missed. All 16 energies were too low, by 0.45 eV on average (17%; DD-r²SCAN's missed by 12% and HISS's by 11%) and by up to 1.3 in ZnO, though changes over 0.2 eV within a host all had the right sign. Ten widths in GaN were within 11% on average, but their order was unreliable.", "cross_sections": "Missed badly. 30 of 44 got a value. The 16 that release under three times their relaxation energy were off by a median factor of 10, and by up to 10⁵. The other 14 were off by a median factor of about 6,000, and by up to 10¹⁰ or more, nearly all too low, as were all 7 at attractive centres.", "barriers": "Missed. The cross-sections' own had a value for only 11, which missed by 0.02 eV on average, or as much as their size. Of the 16 classical barriers on the curves, 8 were under 0.1 eV, and the rest were 0.12 to 2.3 eV. So a high barrier or a small cross-section here doesn't show that the real capture is slow."}, "known_error": "A random sample, of 69 levels of 25 defects, was repeated in HSE06 in a cell about twice as large, at one k-point. In gaps over 2 eV the levels moved by 0.3% of the gap on average, the relaxation energies by 1.5% of their mean and the barriers by 5% of theirs. In narrower gaps those were 1.3%, 7% and 27%, the last mostly in a few cases. Cross-sections typically moved under twofold, but at worst by over 10⁵ (in Ge). By the later, fuller set of those repeats, about one in nine distances between the minima, and one in seven Huang–Rhys factors, moved by 10% or more. Searching 26 crossings in all coordinates changed their barriers by about 20% of their mean, and lowered 5 by over 0.1 eV. In a small cell, VASP's HSE06 repeated 172 sums of the two relaxation energies to 0.3% of their mean in the wider gaps, and to 0.5% in the narrower. In one more it ended in another electronic state, and was 55% higher. A barrier that rests on an extended curve is rough. Searching 61 defects again, with three times the random moves, found a lower state at 7 of their 183 stable charges (4%).", "definitions": "Q is the mass-weighted distance along the straight line from the higher charge's minimum (x = 0) to the lower's (x = 1). A charge's relaxation energy is its energy at the other's structure above its own minimum. Its phonon energy is from the cell's curvature along Q about that minimum, and its Huang–Rhys factor counts the phonons in its relaxation. A barrier on the curves is the least classical energy at which the two states meet, with the carrier at its band's edge. Tunnelling or a crossing off the line can make a real activation energy far lower, and a repulsive centre's field adds to it. Marcus's is (released − λ)²/4λ, for the mean relaxation energy λ, where the two are within twofold. A capture is inverted if it releases more than the final charge's relaxation energy. Light's energies are vertical ones, between the level and that band's edge. They're given where they lie in the gap and both charges keep the carrier on the defect, and don't show that it glows. A width is at half height, for a Gaussian. It takes one vibration along the line for all those in the cell, and so is narrower than they would give wherever soft and stiff ones both take part. A cross-section is for direct capture by many phonons alone, into one final structure, and is the coefficient over √(3kT/m), with the density-of-states mass. It leaves out capture through excited or hydrogen-like states, other vibrations, Auger capture and light, so a real one can be far larger. The carrier is taken to be in its band, though many oxides trap holes by themselves. A host's atom between the sites, with an empty site beside it, has sometimes just swung aside by about 1 Å, with its bonds whole. A small v is a vacancy.", "notes_with_values_in_HSE06_unless_they_name_another_method": ["Some of these results are doubtful; see the notes after them."], "band_gap_eV": {"HSE06": 0.79, "DD-r²SCAN": 0.7, "HISS": 1.06, "r²SCAN": 0.45}, "level_above_valence_band_eV": {"HSE06": 0.59, "DD-r²SCAN": 0.57, "HISS": 0.71}, "distance_between_the_minima_u½Å": {"HSE06": 0.79, "DD-r²SCAN": 0.72, "HISS": 0.85}, "longest_move_of_an_atom_Å": {"HSE06": 0.03, "DD-r²SCAN": 0.02, "HISS": 0.03}, "states": [{"charge": -2, "net_spin_μB": 1, "structure_in_HSE06": "One In lies between the sites, with 6 Ge at 2.84 to 2.85 Å. A 4-fold site of Ge is empty, 1.22 Å from the In. A 4-fold site of Ge is empty, 1.23 Å from the In. The two empty sites are 2.45 Å apart.", "relaxation_energy_eV": {"HSE06": 0.02, "DD-r²SCAN": 0.02, "HISS": 0.03}, "phonon_energy_meV": {"HSE06": 17, "DD-r²SCAN": 18, "HISS": 18}, "Huang_Rhys_factor": {"HSE06": 1.3, "DD-r²SCAN": 1.1, "HISS": 1.6}}, {"charge": -3, "net_spin_μB": 0, "structure_in_HSE06": "One In lies between the sites, with 6 Ge at 2.82 to 2.83 Å. A 4-fold site of Ge is empty, 1.23 Å from the In. A 4-fold site of Ge is empty, 1.22 Å from the In. The two empty sites are 2.45 Å apart.", "relaxation_energy_eV": {"HSE06": 0.02, "DD-r²SCAN": 0.02, "HISS": 0.03}, "phonon_energy_meV": {"HSE06": 18, "DD-r²SCAN": 19, "HISS": 19}, "Huang_Rhys_factor": {"HSE06": 1.3, "DD-r²SCAN": 1.1, "HISS": 1.6}}], "electron_capture": {"reaction": "In_Ge–v_Ge(-2) + e⁻ → In_Ge–v_Ge(-3)", "centre": "repulsive", "energy_released_eV": {"HSE06": 0.2, "DD-r²SCAN": 0.14, "HISS": 0.35}, "barrier_on_the_curves_eV": {"HSE06": 0.28, "DD-r²SCAN": 0.13, "HISS": 0.66}, "Marcus's_barrier_eV": {"HSE06": 0.35, "DD-r²SCAN": 0.16, "HISS": 0.9}, "emitted_light_eV": {"HSE06": 0.18, "DD-r²SCAN": 0.11, "HISS": 0.32}, "its_width_at_0_K_eV": {"HSE06": 0.05, "DD-r²SCAN": 0.05, "HISS": 0.06}, "absorbed_light_that_frees_the_carrier_eV": {"HSE06": 0.22, "DD-r²SCAN": 0.16, "HISS": 0.38}, "doubts_on_the_cross_section": "In HSE06 the capture releases over three times its relaxation energy, where one vibration gives far too little, and other routes usually take over. The coupling along the line is very weak, as it is where symmetry forbids it, so other vibrations, or a band just past the edge, may carry the capture. The coupling is that of one of several orbitals of nearly the same energy, so the carrier's own may differ.", "direct_multiphonon_cross_section_at_300_K_cm²": {"HSE06": 1.8e-22, "DD-r²SCAN": 5.3e-21, "HISS": "under 1e-24"}, "in_HSE06": {"coupling_eV_per_u½Å": 0.0003, "coupling_taken_at": "In_Ge–v_Ge(-3)", "Sommerfeld_factor_at_300_K": 0.033, "coefficient_at_300_K_cm³_per_s": 4.7e-15, "cross_section_cm²": {"150 K": 3.7e-24, "450 K": 1.6e-21}, "its_activation_energy_near_300_K_eV": 0.15}}, "hole_capture": {"reaction": "In_Ge–v_Ge(-3) + h⁺ → In_Ge–v_Ge(-2)", "centre": "attractive", "energy_released_eV": {"HSE06": 0.59, "DD-r²SCAN": 0.57, "HISS": 0.71}, "barrier_rests_on_an_extended_curve_in": "HSE06, DD-r²SCAN and HISS", "barrier_on_the_curves_eV": {"HSE06": "over 2.5", "DD-r²SCAN": "over 2.5", "HISS": "over 2.5"}, "Marcus's_barrier_eV": {"HSE06": "over 2.5", "DD-r²SCAN": "over 2.5", "HISS": "over 2.5"}, "emitted_light_eV": {"HSE06": 0.57, "DD-r²SCAN": 0.55, "HISS": 0.68}, "its_width_at_0_K_eV": {"HSE06": 0.05, "DD-r²SCAN": 0.04, "HISS": 0.05}, "absorbed_light_that_frees_the_carrier_eV": {"HSE06": 0.61, "DD-r²SCAN": 0.59, "HISS": 0.74}, "doubts_on_the_cross_section": "In HSE06 the capture releases over three times its relaxation energy, where one vibration gives far too little, and other routes usually take over. An attractive centre often captures much faster through its hydrogen-like states.", "direct_multiphonon_cross_section_at_300_K_cm²": {"HSE06": "under 1e-24", "DD-r²SCAN": "under 1e-24", "HISS": "under 1e-24"}, "in_HSE06": {"coupling_eV_per_u½Å": 0.02, "coupling_taken_at": "In_Ge–v_Ge(-2)", "Sommerfeld_factor_at_300_K": 8.8}}, "agreement_between_methods": {"the_level_lies": {"in the gap's upper half": "HSE06, DD-r²SCAN and HISS"}, "the_lower_barrier_on_the_curves_is": {"the electron's": "HSE06, DD-r²SCAN and HISS"}, "the_electron's_capture_is": {"inverted": "HSE06, DD-r²SCAN and HISS"}, "the_hole's_capture_is": {"inverted": "HSE06, DD-r²SCAN and HISS"}, "range_of_λ_among_the_hybrids_as_percent_of_its_mean": 36}, "atoms_in_HSE06": {"orbital_that_takes_the_carrier": "By Löwdin's projections at x = 0.5 and one k-point, which can make like atoms differ, it has 10% on Ge6 (mostly p), 10% on Ge5 (mostly p), 9% on Ge2 (mostly p) and 9% on Ge1 (mostly p), and 25% on the half of the atoms that is furthest from the defect.", "bonds_and_near_distances_that_change_most_Å_from_-2_to_-3": ["Ge4–Ge2 3.755 → 3.727", "Ge5–In1 2.848 → 2.822", "Ge2–Ge6 3.753 → 3.728", "Ge6–In1 2.847 → 2.824", "Ge4–Ge6 3.750 → 3.727", "Ge3–In1 2.843 → 2.820", "Ge4–In1 2.842 → 2.825", "Ge1–In1 2.837 → 2.821", "Ge2–In1 2.837 → 2.824"], "shortest_distances_between_a_vacancy's_neighbours_Å": ["Ge–In 2.84 → 2.82 (4.00 in the perfect crystal)", "Ge–In 2.84 → 2.82 (4.00 in the perfect crystal)", "Ge–In 2.85 → 2.82 (4.00 in the perfect crystal)", "Ge–Ge 3.75 → 3.73 (4.00 in the perfect crystal)", "Ge–Ge 3.75 → 3.73 (4.00 in the perfect crystal)", "Ge–Ge 3.75 → 3.73 (4.00 in the perfect crystal)"], "columns": "atom | place at x = 0, in Å from the defect's middle | move to x = 1, in Å | moments at x = 0 and 1, in μB", "nearest_atoms": ["In1 | 0.00 0.00 0.00 | 0.00 0.00 0.00 | 0.02 0.00", "Ge1 | 0.70 -1.95 -1.94 | 0.00 0.01 0.01 | 0.04 0.00", "Ge2 | -0.70 1.95 1.94 | 0.00 -0.01 -0.01 | 0.04 0.00", "Ge3 | -1.95 0.71 -1.94 | 0.02 0.00 0.01 | 0.06 0.00", "Ge4 | 1.95 -0.71 1.94 | -0.02 0.00 -0.01 | 0.06 0.00", "Ge5 | -1.95 -1.95 0.71 | 0.02 0.01 0.00 | 0.07 0.00", "Ge6 | 1.95 1.95 -0.71 | -0.02 -0.01 0.01 | 0.07 0.00"]}, "curves_in_HSE06": {"columns": "x | Q in u½Å | the cell's energy in eV above its own minimum, of In_Ge–v_Ge(-2) | of In_Ge–v_Ge(-3). Brackets mark a point that the curve leaves out, as one charge's electrons are changing their state there or before it, and a dash one that wasn't obtained.", "points": ["-11.12 | -8.83 | 2.593 | (3.166)", "-8.09 | -6.43 | 1.394 | 1.834", "-5.25 | -4.17 | 0.595 | 0.882", "-2.51 | -1.99 | 0.138 | 0.283", "0.00 | 0.00 | 0.000 | 0.023", "0.50 | 0.40 | 0.006 | 0.006", "1.00 | 0.79 | 0.022 | 0.000", "3.44 | 2.73 | 0.253 | 0.143", "6.00 | 4.76 | 0.794 | 0.606", "8.55 | 6.79 | (1.654) | 1.407", "11.20 | 8.89 | (2.892) | 2.607"]}, "host_crystal": {"primitive_cell_Å": ["0.0000 2.8289 -2.8289", "-2.8285 -2.8288 0.0000", "0.0000 2.8289 2.8289"], "supercell_matrix": [[3, 6, 3], [3, 0, 3], [3, 0, -3]], "nearest_image_Å": 17, "means_over_directions_in_HSE06": {"optical_permittivity": 15.36, "static_permittivity": 15.4}, "masses_of_one_band_and_valley_in_HSE06": {"electron": {"density_of_states": 0.21, "harmonic_mean": 0.12}, "hole": {"density_of_states": 0.39, "harmonic_mean": 0.077}}}, "notes_on_the_results": {"notes_with_values_in_HSE06_unless_they_name_another_method": ["In In_Ge–v_Ge(-2), In has left its site.", "In In_Ge–v_Ge(-3), In has left its site.", "In HSE06 and DD-r²SCAN the carrier's orbital reaches across much of the cell, so its values may depend on the cell's size.", "In r²SCAN a carrier spread over the cell on relaxing, so there are no values."]}, "run_times": ["HSE06 relaxation and search for lower electronic states in our DFT code, 3 runs (215 atoms): 31 to 58 s each on one H100.", "HSE06 in our DFT code: both charges' relaxations, the points of both curves, and the searches for lower electronic states (215 atoms): 385 s on one H100.", "HSE06 relaxation of the perfect supercell, and band edges in the primitive cell, in our DFT code (216 atoms): 15 s on one H100.", "HSE06 electron–phonon couplings with the band edges in our DFT code (215 atoms): 264 s on one H100.", "DD-r²SCAN in our DFT code: both charges' relaxations, the points of both curves, and the searches for lower electronic states (215 atoms): 569 s on one H100.", "DD-r²SCAN relaxation of the perfect supercell, and band edges in the primitive cell, in our DFT code (216 atoms): 21 s on one H200.", "HISS in our DFT code: both charges' relaxations, the points of both curves, and the searches for lower electronic states (215 atoms): 370 s on one H100.", "HISS relaxation of the perfect supercell, and band edges in the primitive cell, in our DFT code (216 atoms): 36 s on one H200.", "r²SCAN in our DFT code: both charges' relaxations, the points of both curves, and the searches for lower electronic states (215 atoms): 3,198 s on 32 vCPUs (AMD EPYC 9755).", "r²SCAN relaxation of the perfect supercell, and band edges in the primitive cell, in our DFT code (216 atoms): 46 s on 32 vCPUs (AMD EPYC)."]}